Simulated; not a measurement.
{"formula": "Zr6PtZn5", "space_group": "Immm", "property": "orbital make-up of the electronic states", "method": {"name": "r²SCAN, with Löwdin's projections of the states", "program": "our DFT code", "known_error": "In our tests on 61 crystals, our DFT code and VASP agreed within 0.05 eV on a centre and 1 point on a share nine times in ten, but another choice of orbitals often changes a share by 10 to 60% of itself, and typically moves a centre by 0.1 eV, or by 0.3 for an early metal's d and 0.7 for a metal's p."}, "notes": ["Our DFT code projects the states on free atoms' orbitals, made orthogonal by Löwdin's method, and our own script averages over energy, so counts and shares are approximate.", "A shell's centre is the mean energy of the middle 80% of its filled states, over all its element's atoms, and its marks are the means around their 10% and 90% points. Its count includes its share of the bonds, so a formally empty shell has one too.", "In our tests against measurement (in arXiv:1505.05245 and arXiv:2007.11150), r²SCAN put the d states of Zn and Cd 1.6 to 3.2 eV too high.", "Energies are from the Fermi level, and states are counted down to −12 eV, or −17 for Zr 4d and Zn 3d. A shell may have gaps between its marks, so its centre is a mean and needn't be a level. Weight in a distant band can pull a mark far out, and the centre too.", "Densities of states are of both spins, and are converged to about 5%, except beside narrow peaks and in dips. Those at the Fermi level are averaged over about 0.1 eV, so beside a steep edge they take in its tail.", "The rest of the states lies in shells that aren't named, such as most elements' outer s, or in no orbital, as between the atoms. Most metals' empty p shells aren't projected on, so their neighbours' counts and shares take in part of that weight.", "These states are calculated without spin–orbit coupling, which would split Pt 5d."], "caution": "The crystal's structure or ground state is in some doubt; see the notes after the results.", "values": {"filled_shells": {"Zr 4d": {"electrons_per_atom": 3.4, "centre_eV": -2.04, "lower_mark_eV": -5.2, "upper_mark_eV": -0.4}, "Pt 5d": {"electrons_per_atom": 8.9, "centre_eV": -4.06, "lower_mark_eV": -4.9, "upper_mark_eV": -2.6}, "Zn 3d": {"electrons_per_atom": 9.9, "centre_eV": -7.49, "lower_mark_eV": -7.6, "upper_mark_eV": -7.3}}, "states_at_the_fermi_level_per_eV_per_atom": 0.65, "mean_states_per_eV_per_atom_in_ranges_from_the_fermi_level": {"−1.5 to 0 eV": 0.69, "−0.3 to 0 eV": 0.58, "0 to 0.3 eV": 0.69, "0 to 1.5 eV": 0.83}, "shares_at_the_fermi_level_percent": {"Zr 4d": 74, "Pt 5d": 12, "Zn 3d": 1, "the rest": 14}, "states_at_the_fermi_level_per_eV_per_atom_of_its_element": {"Zr 4d": 0.95, "Pt 5d": 0.93, "Zn 3d": 0.01}}, "structure": {"cell": {"a": 4.73, "b": 6.564, "c": 14.248}, "sites": [["Zr", "4g", 0, 0.2509, 0], ["Zr", "8l", 0, 0.2497, 0.3334], ["Pt", "2b", 0, 0.5, 0.5], ["Zn", "2c", 0.5, 0.5, 0], ["Zn", "4i", 0, 0, 0.1695], ["Zn", "4j", 0.5, 0, 0.3325]], "relaxed_in": "r²SCAN", "starting_structure": "a calculated one from the Alexandria database"}, "ground_state": {"method": "r²SCAN", "program": "our DFT code", "energy_above_hull_meV_per_atom": 65, "magnetic_order": "ferromagnetic", "kind_of_order_is_decided_in_this_method": false}, "notes_on_the_results": {"notes": ["Within 1.5 eV of the Fermi level the density of states, per eV and atom and averaged over about 0.1 eV, is highest (1.10) at +0.60 eV. Within 1.5 eV of the Fermi level it is lowest (0.47) at −0.35 eV.", "The remaining notes are on the crystal's structure and ground state.", "The magnetic order is undecided, since the lowest states are too close to rank with confidence. DFT often gives a metal weak moments that the real one lacks, so this one's may not be real."]}, "run_times": {"this_property": ["Our DFT code, r²SCAN single point with density of states (12 atoms, 8×8×8 k-mesh, 15×15×15 k-mesh for the density of states, spin-polarised): 2.3 min on 16 vCPUs (AMD EPYC)."]}}